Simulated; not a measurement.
{"material": "amorphous SiO₂/largely crystalline HfO₂ with an oxide layer of 50% Dy and 50% Ra, at 3.6×10¹⁴ cations/cm²", "family": "thinner and thicker dipole layers between amorphous silica and largely crystalline hafnia", "design": {"dopant": "Ra", "codopant": "Dy", "share": 50, "cations": 4}, "added_cations_1e14_per_cm2": {"Dy": 1.81, "Ra": 1.81}, "method": "Learned potentials made this structure. NEP89 quenched the two films, and PET-MAD relaxed them, and then, with every mass set to 25 u, melted the middle of the stack at 5000 K, held it at 3200 K for 4.5 ps, cooled it to 1400 K in 9 ps and then to 100 K, and relaxed it. r²SCAN in our DFT code at 500 eV (PAW, Γ point, dipole correction) then relaxed it for up to 12 steps, towards 0.12 eV/Å. Atoms tagged 0 stayed where the potentials put them, and those tagged 2 moved as one body. The undoped stacks' and crystalline oxides' values were calculated beforehand in our DFT code, with the same PAW files. A threshold shift is the vacuum step of a blank, which is the same stack with a layer of HfO₂, less this stack's. The learned potential is poor for open 4f shells, so it melted Y in place of Dy, and only the DFT relaxation tells the two apart. There Dy is trivalent, with its 4f electrons held in the core, so their levels are left out of the gap. The blank's layer has as many cations as this one. What HSE06 adds to the blank is taken from a blank with eight. No cell was tested for whether bonds still join the silica to the hafnia.", "check_against_measurements": "At this dose the method failed its check. With La, Al and Y, mean shifts from the blank were 0.165 V off, where predicting no shift gives 0.166, though the three came out in the measured order. From the stack with no layer, which wasn't the check's zero, they were 0.05 V off. The measured values were interpolated or scaled from other doses, and the other elements and quantities are unchecked at this one. Measured with Dy alone, in other stacks: about −0.25 V from a 1 nm cap, of which an unknown share reached the interface (Van Elshocht et al., Journal of Vacuum Science and Technology B 27, 209, 2009). No measured shift was compared for Ra.", "limits": "There is no silicon channel, gate metal or fixed charge, and the layer was put at the interface by hand. The potentials have no explicit long-range electrostatics. PET-MAD's energies favour large dipoles more than r²SCAN's do, so it probably exaggerates differences between layers. The slab's free faces can set its gap. The melt's height is fixed by an assumed volume for each oxide, which the added thickness mostly repeats.", "note": "This is one small glass. Its step scatters from glass to glass by 0.6 to 1.2 V, depending on the layer, so only the mean of many is a prediction. A state's shares are as our DFT code divides it among the atoms, and another division would give other shares.", "caution": "Some of these results are doubtful; see the notes after them.", "zero_of_the_shifts": "The blank only adds HfO₂ to HfO₂, which should shift nothing, yet its vacuum step lies 0.21 ± 0.05 V from that of the stack with no layer, for an unknown cause. So the zero of these shifts is unsure by about that much, and those from the blank were mostly more negative than the measured ones.", "threshold_shift_of_all_cells_V": {"mean": -0.518, "standard_error": 0.079, "cells": 128, "mean_from_the_stack_with_no_layer": -0.305}, "r2SCAN": {"vacuum_step_hafnia_less_silica_eV": -0.579, "slab_gap_eV": 4.44, "highest_filled_state_shares": {"Si": 0.0, "O": 0.94, "Hf": 0.04, "Dy": 0.01, "Ra": 0.01}, "lowest_empty_state_shares": {"Si": 0.0, "O": 0.39, "Hf": 0.61, "Dy": 0.0, "Ra": 0.0}, "threshold_shift_V": -0.088, "largest_force_left_eV_per_angstrom": 0.162, "dopants": {"Dy": {"effective_coordination_number": 6.38, "oxygen_bond_angstrom": 2.27, "share_of_its_oxygens_on_Si": 0.18, "share_of_its_oxygens_on_Hf": 0.91}, "Ra": {"effective_coordination_number": 6.97, "oxygen_bond_angstrom": 2.78, "share_of_its_oxygens_on_Si": 0.67, "share_of_its_oxygens_on_Hf": 0.53}}, "Si_O_Si_bridges": 44, "oxygens_on_one_Si": 8, "O_O_bonds": 0}, "structure_from_the_learned_potentials": {"cell_angstrom": [10.5, 10.5, 28.0], "elements": "Si O Si O O O O O O Si O O Si O O O Si O O O Si O O O Si O O O O O Si O Si Si Si Si Si Si O O O O O Si Si O O O Si O O Si O Si Si O O Si O Si O O O O Si O O O O O Si O O O O Hf O O O O Hf O O Hf O Hf Hf O O O O O Hf O Hf O Hf O Hf Hf Hf O Hf O Hf O Hf O Hf O O Hf O O Hf O Hf O O O O O O Hf Hf Hf Hf O O O O Hf O O O O O O O O O Hf O O Dy O O Ra O O Ra O Dy", "tags": "110101100111101110000000111110101111000111001001001010011001101110010001122221121222121211112112111212122211222112112211121112211222222211112212111111111", "positions_angstrom": [[0.195, 3.241, 13.912], [0.095, 1.778, 14.622], [9.562, 9.841, 6.691], [9.604, 8.484, 9.919], [8.583, 8.67, 6.083], [9.313, 3.908, 13.487], [3.852, 9.714, 12.712], [3.155, 3.699, 8.246], [9.185, 4.072, 5.986], [4.186, 6.644, 10.889], [3.542, 10.398, 10.085], [1.259, 3.362, 12.652], [7.951, 8.434, 9.848], [2.905, 9.26, 7.979], [4.312, 7.961, 9.944], [5.658, 3.404, 10.009], [3.078, 8.97, 9.53], [1.441, 1.63, 7.682], [7.373, 2.01, 6.166], [2.531, 6.176, 7.696], [7.741, 3.559, 6.617], [5.068, 5.57, 7.976], [2.299, 7.861, 5.756], [6.284, 1.317, 8.437], [3.983, 0.342, 11.543], [1.569, 2.876, 10.052], [7.326, 9.85, 10.298], [5.42, 5.664, 11.232], [7.817, 0.414, 12.762], [8.574, 0.166, 7.708], [7.39, 7.418, 12.679], [7.752, 3.458, 8.273], [4.455, 8.306, 13.265], [6.864, 2.566, 9.319], [5.232, 4.042, 11.438], [7.17, 0.59, 11.34], [7.122, 0.737, 7.181], [2.515, 6.272, 6.078], [0.587, 4.054, 7.702], [6.033, 8.315, 12.947], [5.518, 0.838, 11.56], [3.205, 5.681, 10.04], [2.121, 0.061, 5.778], [1.067, 1.28, 6.113], [10.298, 8.056, 13.338], [4.037, 5.784, 5.602], [10.129, 0.573, 5.778], [1.712, 8.464, 10.238], [3.575, 5.255, 8.53], [0.416, 9.106, 7.203], [2.889, 1.438, 11.987], [7.108, 8.424, 6.782], [0.872, 4.027, 15.182], [5.492, 5.781, 6.416], [1.964, 9.177, 6.653], [7.584, 7.399, 11.05], [7.22, 5.984, 13.305], [1.657, 3.068, 8.418], [7.347, 8.009, 8.342], [2.29, 2.872, 11.514], [0.219, 7.048, 12.063], [6.373, 9.893, 6.623], [3.678, 7.157, 12.36], [3.619, 3.805, 11.689], [0.304, 8.366, 11.022], [0.985, 2.749, 5.404], [1.237, 5.369, 5.53], [7.706, 1.924, 10.543], [6.233, 7.219, 6.15], [6.572, 4.59, 6.089], [0.334, 4.105, 6.101], [0.506, 7.936, 14.764], [0.173, 9.377, 12.345], [2.301, 8.245, 20.776], [0.538, 3.312, 22.591], [4.05, 7.131, 21.062], [5.795, 5.725, 20.577], [0.455, 9.428, 18.637], [3.96, 3.175, 15.392], [7.554, 0.505, 22.528], [5.87, 0.478, 18.526], [4.046, 3.316, 22.589], [0.544, 0.503, 22.534], [4.044, 1.88, 21.064], [9.188, 6.911, 16.882], [0.55, 7.129, 21.069], [9.144, 5.634, 18.446], [7.542, 3.314, 22.587], [7.394, 4.53, 18.625], [6.941, 4.656, 15.879], [9.474, 9.421, 16.597], [5.841, 7.191, 16.891], [9.292, 4.464, 22.164], [8.659, 8.135, 13.476], [5.91, 5.816, 18.423], [2.288, 0.468, 20.579], [0.483, 8.07, 16.914], [4.004, 7.006, 18.857], [9.335, 0.203, 18.432], [2.292, 4.463, 22.164], [2.16, 0.169, 18.426], [5.794, 2.996, 20.769], [7.417, 4.143, 14.068], [4.042, 5.755, 22.53], [0.54, 1.878, 21.062], [4.056, 8.564, 22.591], [7.614, 8.34, 16.886], [1.954, 3.836, 17.731], [5.795, 4.465, 22.158], [7.549, 8.564, 22.589], [5.8, 8.248, 20.767], [3.936, 8.061, 16.857], [0.568, 1.52, 18.84], [9.293, 5.724, 20.583], [2.432, 5.602, 18.46], [2.37, 6.639, 16.736], [9.303, 9.716, 22.16], [9.303, 8.246, 20.775], [9.341, 1.447, 16.857], [3.929, 1.482, 18.977], [7.49, 9.649, 18.392], [0.554, 8.561, 22.596], [4.336, 4.552, 18.175], [3.786, 2.817, 17.267], [0.537, 2.644, 16.713], [7.545, 1.88, 21.058], [5.803, 9.713, 22.159], [7.565, 7.034, 18.935], [7.538, 2.214, 14.924], [5.797, 0.472, 20.577], [7.541, 5.757, 22.536], [7.55, 7.131, 21.063], [4.046, 0.505, 22.532], [2.291, 2.992, 20.779], [9.298, 0.471, 20.572], [2.286, 5.72, 20.581], [4.079, 8.099, 14.804], [2.257, 1.419, 16.846], [7.016, 9.682, 15.605], [2.221, 9.194, 16.949], [0.544, 5.753, 22.541], [2.301, 9.714, 22.164], [7.63, 1.602, 18.971], [9.292, 2.998, 20.77], [7.664, 2.971, 17.082], [0.584, 6.613, 18.752], [4.548, 9.686, 17.801], [5.242, 1.048, 14.559], [9.731, 4.001, 17.503], [5.664, 1.88, 17.126], [3.011, 5.251, 14.377], [5.954, 3.509, 12.76], [8.76, 0.389, 14.736]]}, "structure_after_r2SCAN": {"cell_angstrom": [10.5, 10.5, 28.0], "elements": "Si O Si O O O O O O Si O O Si O O O Si O O O Si O O O Si O O O O O Si O Si Si Si Si Si Si O O O O O Si Si O O O Si O O Si O Si Si O O Si O Si O O O O Si O O O O O Si O O O O Hf O O O O Hf O O Hf O Hf Hf O O O O O Hf O Hf O Hf O Hf Hf Hf O Hf O Hf O Hf O Hf O O Hf O O Hf O Hf O O O O O O Hf Hf Hf Hf O O O O Hf O O O O O O O O O Hf O O Dy O O Ra O O Ra O Dy", "tags": "110101100111101110000000111110101111000111001001001010011001101110010001122221121222121211112112111212122211222112112211121112211222222211112212111111111", "positions_angstrom": [[0.078, 3.35, 13.767], [-0.033, 1.842, 14.342], [9.562, 9.841, 6.691], [9.585, 8.514, 9.807], [8.583, 8.67, 6.083], [9.214, 4.122, 13.426], [3.795, 9.781, 12.676], [3.155, 3.699, 8.246], [9.185, 4.072, 5.986], [4.236, 6.704, 10.821], [3.338, 10.432, 10.098], [1.18, 3.52, 12.532], [7.941, 8.449, 9.833], [2.905, 9.26, 7.979], [4.339, 8.031, 9.888], [5.653, 3.427, 9.99], [3.041, 8.972, 9.524], [1.441, 1.63, 7.682], [7.373, 2.01, 6.166], [2.531, 6.176, 7.696], [7.741, 3.559, 6.617], [5.068, 5.57, 7.976], [2.299, 7.861, 5.756], [6.284, 1.317, 8.437], [3.889, 0.401, 11.506], [1.571, 2.896, 10.038], [7.3, 9.855, 10.287], [5.469, 5.722, 11.139], [7.636, 0.444, 12.772], [8.574, 0.166, 7.708], [7.37, 7.543, 12.672], [7.752, 3.458, 8.273], [4.458, 8.388, 13.18], [6.855, 2.574, 9.317], [5.251, 4.112, 11.408], [7.082, 0.602, 11.308], [7.122, 0.737, 7.181], [2.515, 6.272, 6.078], [0.587, 4.054, 7.702], [6.032, 8.48, 12.833], [5.429, 0.875, 11.415], [3.219, 5.736, 10.021], [2.121, 0.061, 5.778], [1.067, 1.28, 6.113], [10.281, 8.092, 13.218], [4.037, 5.784, 5.602], [10.129, 0.573, 5.778], [1.693, 8.349, 10.159], [3.575, 5.255, 8.53], [0.416, 9.106, 7.203], [2.868, 1.537, 12.013], [7.108, 8.424, 6.782], [0.807, 4.054, 15.041], [5.492, 5.781, 6.416], [1.964, 9.177, 6.653], [7.624, 7.423, 11.057], [7.119, 6.173, 13.411], [1.657, 3.068, 8.418], [7.347, 8.009, 8.342], [2.28, 2.96, 11.503], [0.088, 7.045, 11.943], [6.373, 9.893, 6.623], [3.72, 7.223, 12.271], [3.634, 3.879, 11.658], [0.268, 8.343, 10.911], [0.985, 2.749, 5.404], [1.237, 5.369, 5.53], [7.688, 1.919, 10.534], [6.233, 7.219, 6.15], [6.572, 4.59, 6.089], [0.334, 4.105, 6.101], [0.578, 7.892, 14.572], [0.175, 9.383, 12.204], [2.388, 8.233, 20.503], [0.625, 3.299, 22.318], [4.136, 7.119, 20.789], [5.882, 5.712, 20.304], [0.579, 9.431, 18.376], [4.032, 3.386, 15.203], [7.641, 0.492, 22.254], [5.966, 0.397, 18.207], [4.132, 3.303, 22.316], [0.631, 0.49, 22.26], [4.13, 1.868, 20.791], [9.283, 6.931, 16.649], [0.636, 7.116, 20.796], [9.243, 5.644, 18.213], [7.628, 3.302, 22.314], [7.538, 4.508, 18.557], [6.836, 4.834, 16.066], [9.505, 9.436, 16.364], [5.909, 7.34, 16.662], [9.379, 4.452, 21.891], [8.651, 8.265, 13.455], [6.061, 5.704, 17.966], [2.375, 0.456, 20.306], [0.575, 8.085, 16.712], [4.093, 6.987, 18.583], [9.455, 0.183, 18.221], [2.378, 4.451, 21.891], [2.344, 0.169, 18.14], [5.88, 2.984, 20.496], [7.351, 4.315, 14.137], [4.129, 5.743, 22.257], [0.626, 1.866, 20.789], [4.143, 8.551, 22.318], [7.695, 8.36, 16.808], [2.003, 3.864, 17.51], [5.882, 4.453, 21.885], [7.636, 8.552, 22.316], [5.887, 8.236, 20.494], [3.972, 8.092, 16.744], [0.651, 1.533, 18.582], [9.38, 5.712, 20.31], [2.522, 5.605, 18.244], [2.406, 6.705, 16.557], [9.39, 9.704, 21.887], [9.39, 8.234, 20.502], [9.398, 1.46, 16.666], [4.01, 1.538, 18.724], [7.635, 9.583, 18.375], [0.641, 8.548, 22.323], [4.386, 4.559, 18.02], [3.854, 2.882, 17.04], [0.597, 2.65, 16.543], [7.632, 1.868, 20.785], [5.889, 9.701, 21.886], [7.631, 7.01, 18.608], [7.565, 2.419, 14.849], [5.884, 0.459, 20.304], [7.628, 5.744, 22.263], [7.636, 7.119, 20.79], [4.133, 0.492, 22.259], [2.378, 2.98, 20.506], [9.385, 0.458, 20.299], [2.373, 5.708, 20.308], [4.121, 8.109, 14.695], [2.353, 1.459, 16.578], [6.896, 9.993, 15.88], [2.275, 9.262, 16.597], [0.63, 5.741, 22.268], [2.388, 9.701, 21.891], [7.686, 1.557, 18.717], [9.379, 2.986, 20.497], [7.729, 2.956, 17.025], [0.655, 6.63, 18.532], [4.358, 9.683, 17.901], [5.232, 1.194, 14.354], [9.773, 4.0, 17.286], [5.704, 1.894, 16.913], [2.8, 5.425, 14.187], [6.025, 3.643, 12.721], [8.703, 0.481, 14.692]]}, "notes_on_the_results": {"known_limit": "Where our DFT code holds a lanthanide's 4f shell in the core, it uses pslibrary's PAW files with an added f projector. That projector was set by agreement with VASP, so a repeat in VASP isn't wholly independent. "}, "run_times": ["melt and quench of 2 cells with the learned potential PET-MAD, 64 runs (153 atoms): 2,595 to 5,361 s each on 4 vCPUs (AMD EPYC, Intel Xeon).", "r²SCAN relaxation in our DFT code, 128 runs (153 atoms): 208 to 2,687 s each on 16 vCPUs (AMD EPYC, Intel Xeon).", "HSE06 single point in our DFT code, 4 runs (153 atoms): 413 to 945 s each on 16 vCPUs (AMD EPYC, Intel Xeon)."]}